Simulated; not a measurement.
{"formula": "Sr2SiSe4", "space_group": "Ama2", "property": "piezoelectric response", "method": {"name": "r²SCAN+rVV10, from the Berry phases and stresses of strained cells, the Born charges and the vibrations at Γ, at 0 K, with the response to a field in r²SCAN", "program": "dft", "known_error": "In our tests of r²SCAN on three crystals like wurtzite, d₃₃ was 2 to 20% from the measured one, and a soft crystal's coefficients, or those whose electrons' and atoms' parts largely cancel, can be much further off."}, "notes": ["The coefficients are the independent ones of one domain, in Voigt's notation, with x along a and y in the plane of a and b. e is for a held strain, and d for a free crystal. Both change sign in the inverted crystal.", "The remaining notes are on the crystal's structure and ground state.", "The gap in r²SCAN+rVV10 is typically 20 to 30% too narrow, by our tests."], "values": {"largest_longitudinal_e_C_per_m2": 0.52, "largest_longitudinal_d_pC_per_N": 15.5, "largest_shear_d_pC_per_N": 31.3, "size_of_hydrostatic_d_pC_per_N": 0.7, "largest_longitudinal_g_mV_m_per_N": 141, "largest_thickness_coupling_k2_percent": 4.6, "largest_shear_thickness_coupling_k2_percent": 15.7, "largest_clamped_film_e31f_C_per_m2": 0.78, "largest_harvesting_figure_GPa": 6.2, "e_C_per_m2": {"e15": -0.57, "e24": 0.2, "e31": -0.38, "e32": 0.06, "e33": 0.38}, "d_pC_per_N": {"d15": -31.3, "d24": 10.4, "d31": -13.3, "d32": 2.1, "d33": 10.5}, "elastic_constants_GPa": {"C11": 56.6, "C12": 18.7, "C13": 32.0, "C22": 52.0, "C23": 19.3, "C33": 73.2, "C44": 19.2, "C55": 18.3, "C66": 18.0}}, "structure": {"cell": {"a": 10.167, "b": 10.503, "c": 7.4}, "sites": [["Sr", "4a", 0, 0, 0], ["Sr", "4b", 0.25, 0.1908, 0.4417], ["Si", "4b", 0.25, 0.2733, 0.9589], ["Se", "4b", 0.25, 0.0815, 0.8123], ["Se", "4b", 0.25, 0.4267, 0.7387], ["Se", "8c", 0.0653, 0.2844, 0.1328]], "relaxed_in": "r²SCAN+rVV10", "starting_structure": "a calculated one, made by putting other elements into a structure from the Materials Project or the Crystallography Open Database and relaxing it with the learned potential PET-OMat"}, "ground_state": {"method": "r²SCAN+rVV10", "program": "dft", "energy_above_hull_meV_per_atom": 10, "magnetic_order": "none"}, "notes_on_the_results": {"notes": ["The longitudinal e is largest in size along (x, y, z) = (0.86, 0.00, 0.52), at −0.52 C/m². Of that, −0.26 comes from the electrons with the atoms held, and −0.26 from the atoms' shifts, to which the vibration at 186 cm⁻¹ (58% Se and 41% Sr, by kinetic energy) gives −0.16.", "A plate's most nearly longitudinal thickness vibration has a coupling k² of up to 4.6%, with the plate's normal along (x, y, z) = (0.88, 0.00, 0.47). Along it, the static permittivity with the cell held is 10.7, and the stiffness against stretching is 62 GPa. A shear thickness vibration's k² is up to 15.7%, with the normal along a. Its motion is along (x, y, z) = (0.00, 0.00, 1.00), with an e of 0.57 C/m² in size and a stiffness at zero field of 18.3 GPa. The static permittivity along that normal is 10.9.", "In a film that its substrate holds in the plane, the transverse coefficient e₃₁,f, which is the charge on its faces for a stretch in the plane, is up to 0.78 C/m² in size, with the film's normal along (x, y, z) = (0.87, 0.00, 0.50). With that normal, e₃₁,f is +0.78 C/m² for a stretch along (x, y, z) = (−0.50, 0.00, 0.87), against +0.19 for one across that. Of the +0.78, +0.31 comes from the electrons with the atoms held, and +0.47 from the atoms' shifts, to which the vibration at 186 cm⁻¹ (58% Se and 41% Sr, by kinetic energy) gives +0.24. The harvesting figure e₃₁,f²/ε is up to 6.2 GPa, with the normal along (x, y, z) = (0.86, 0.00, 0.50), where the film's relative permittivity is 11.2.", "In size, the largest longitudinal d is 15.5 pC/N, along (x, y, z) = (0.85, 0.00, 0.52). The largest voltage coefficient g of a plate with electrodes on its faces, which is d over the free crystal's permittivity, both along its normal, is 141 mV m/N, along (x, y, z) = (0.85, 0.00, 0.53). The largest shear coefficient of any cut is 31.3 pC/N in size, with the field along a, and the shear in a plane that contains the field. The hydrostatic coefficient, which is the polarisation that an equal pressure on all sides gives, is 0.7 pC/N in size. For a field along the polar axis, in whichever sense gives the larger result, the least of the three principal strain coefficients is −10.5 pC/N.", "The remaining notes are on the crystal's structure and ground state.", "The crystal lies 10 meV per atom above another structure of this formula, one from our own calculations in space group P2_1."]}, "run_times": {"this_property": ["r²SCAN+rVV10 finite-difference Γ-point phonons with their ground state (14 atoms, 48 k-points): 2.7 min on 16 vCPUs (AMD EPYC).", "r²SCAN DFPT permittivity and Born charges with their ground state (14 atoms, 48 k-points, further k-points of its own for the field's response): 27 s on 16 vCPUs (AMD EPYC).", "r²SCAN+rVV10 single point with Berry-phase polarisation, 7 runs (14 atoms, 48 k-points): 24 to 34 s each on 4 vCPUs (AMD EPYC), summing to 3.5 min.", "Together these used 65 vCPU-minutes."]}}